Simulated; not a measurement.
{"formula": "BaHoCo4O7", "space_group": "Cmc2_1", "property": "magnetic ground state among collinear orders", "method": {"name": "r²SCAN+U (U = 2.3 eV on Co)", "program": "our DFT code", "known_error": "On oxides and halides with a U in our tests, it told rightly whether a magnet has a net moment or is an antiferromagnet in 158 of 184, missed measured ordered moments by 0.3 μB on average, and gave an order to 10 of 11 that really have none. Its competing phases and elements may have used any of our builds. Put on one zero, their energies agreed within 0.13 meV per atom in nine of ten, but about one magnetic run in fifty ended in another state."}, "notes": ["The moments are spins alone, and a site's is that within a sphere whose radius is about 0.4 of its atom's shortest bond.", "A label such as Co2 counts that element's sites, in the structure's order.", "Ho is calculated as trivalent, with its 4f electrons held in the core, so their moment and levels are left out. Its PAW file is pslibrary's, regenerated with an added f projector that was set by agreement with VASP.", "In our tests on oxides, the gap in r²SCAN with a U missed measured ones by 0.5 eV on average, and was about as often too wide as too narrow.", "With a U, an order of the d orbitals can distort a crystal far more than it really does."], "caution": "Some of these results are doubtful; see the notes after them.", "structure": {"cell": {"a": 6.321, "b": 10.917, "c": 10.273}, "sites": [["Ba", "4a", 0, 0.1819, 0], ["Ho", "4a", 0, 0.1539, 0.3688], ["Co", "4a", 0, 0.3405, 0.6764], ["Co", "4a", 0, 0.4987, 0.4384], ["Co", "8b", 0.2454, 0.0977, 0.6914], ["O", "4a", 0, 0.0311, 0.7809], ["O", "4a", 0, 0.3348, 0.4848], ["O", "4a", 0, 0.4924, 0.2552], ["O", "8b", 0.2311, 0.4117, 0.0008], ["O", "8b", 0.2346, 0.2287, 0.2307]], "relaxed_in": "r²SCAN+U (U = 2.3 eV on Co)", "starting_structure": "a calculated one from the Materials Project"}, "values": {"magnetic_order_without_4f_moments": "antiferromagnetic", "kind_of_order_is_decided_in_this_method": true, "net_moment_without_4f_moments_μB_per_formula_unit": 0.0, "site_moments_without_4f_moments_μB": {"Co2": [2.77, -2.77], "Co1": [2.37, -2.37], "Co3": [2.41, -2.41], "O2": [0.14, -0.14], "O4": [0.13, -0.13], "O1": [0.11, -0.11]}, "list_of_orders": [{"order": "spins opposed in all of the Co1–Co2 pairs at 2.92 Å, none of the Co3–Co3 pairs at 3.12 Å, half of the Co2–Co3 pairs at 3.21 Å and all of the Co3–Co3 pairs at 5.56 Å", "energy_meV_per_magnetic_atom": -56}, {"order": "the ground state's order (spins opposed in all of the Co1–Co2 pairs at 2.92 Å, none of the Co3–Co3 pairs at 3.12 Å, all of the Co2–Co3 pairs at 3.21 Å and none of the Co3–Co3 pairs at 5.56 Å)", "energy_meV_per_magnetic_atom": -55}, {"order": "spins opposed in all of the Co1–Co2 pairs at 2.92 Å, all of the Co3–Co3 pairs at 3.12 Å, all of the Co2–Co3 pairs at 3.21 Å and none of the Co3–Co3 pairs at 5.56 Å", "energy_meV_per_magnetic_atom": -55}, {"order": "parallel spins", "energy_meV_per_magnetic_atom": 0}]}, "ground_state": {"method": "r²SCAN+U", "program": "our DFT code", "energy_above_hull_meV_per_atom": 9}, "notes_on_the_results": {"notes": ["By their coarse meshes of k-points, the list's energies can be several meV off.", "The crystal's relaxation began in space group P6_3mc with 26 atoms in the primitive cell, and didn't keep that symmetry.", "Spins are opposed in all of the Co1–Co2 pairs at 2.99 Å and in all of the Co1–Co3 pairs at 3.08 Å.", "This is the lowest state found from 60 collinear starts. The list's distances and energies, per Co, are from rougher runs with fewer k-points, on the structure relaxed from parallel spins. With the two compared states relaxed and with the full k-points, this state lies 62 meV per Co below parallel spins. The order that is lowest in the list has no final run to set against this one, so the pattern of the opposed spins is in doubt. The list leaves out further states, from −54 up.", "The electrons with a U may settle in several states, and this is the lowest that a search found in this cell. The orbitals with a U have less symmetry than the starting structure, and the atoms were free to follow. A run that starts from free atoms' orbitals, with high parallel spins, ends instead in a metal. That lies 5 meV per atom above the lowest state that a search of the orbitals finds, with both on a starting guess that a learned potential had relaxed and DFT hadn't."]}}